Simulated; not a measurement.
{"formula": "NaCa2Al2(PO4)2(OH)F4·2H2O", "space_group": "P2_1/m", "property": "spin–orbit splittings at the band edges", "method": {"name": "r²SCAN with spin–orbit coupling", "program": "dft", "known_error": "In our tests on 11 semiconductors with no atom heavier than tellurium, r²SCAN's split-off energies were typically 5% under the measured ones (in Carrier and Wei, arXiv:cond-mat/0403409), while its gaps are usually too narrow, and its spin splittings have had only one test against measurement (Sakano et al., arXiv:1205.3005)."}, "notes": ["The bands, and so the gap, were made self-consistent with spin–orbit coupling, with no atom moved.", "The crystal has an inversion, which with time reversal keeps every level twofold, so no band's spins are split.", "The remaining notes are on the crystal's structure and ground state.", "The gap in r²SCAN is typically 20 to 30% too narrow, by our tests."], "structure": {"cell": {"a": 5.434, "b": 10.684, "c": 9.465, "beta": 105.44}, "sites": [["Na", "2e", 0.2077, 0.25, 0.1886], ["Ca", "4f", 0.2415, 0.5828, 0.645], ["Al", "4f", 0.2257, 0.5938, 0.2418], ["H", "2e", 0.9642, 0.25, 0.6416], ["H", "4f", 0.1729, 0.5184, 0.9387], ["H", "4f", 0.2268, 0.1214, 0.895], ["P", "2e", 0.3697, 0.25, 0.5448], ["P", "2e", 0.6417, 0.25, 0.0097], ["O", "2e", 0.0816, 0.25, 0.4724], ["O", "2e", 0.3517, 0.25, 0.9741], ["O", "2e", 0.5219, 0.25, 0.4291], ["O", "2e", 0.7646, 0.25, 0.1763], ["O", "2e", 0.8977, 0.25, 0.728], ["O", "4f", 0.1326, 0.0421, 0.8558], ["O", "4f", 0.2612, 0.6337, 0.0565], ["O", "4f", 0.4414, 0.1317, 0.6443], ["F", "4f", 0.1401, 0.5317, 0.4035], ["F", "4f", 0.3396, 0.0587, 0.214]], "relaxed_in": "r²SCAN", "starting_structure": "a measured one from the Crystallography Open Database"}, "values": {"r²SCAN_gap_without_the_coupling_eV": 6.43, "r²SCAN_gap_with_the_coupling_eV": 6.43, "valence_top_at": "Γ", "conduction_bottom_at": "Γ", "valence_spin_splitting_meV": 0, "valence_spin_splitting_coefficient_α_eV_Å": 0, "conduction_spin_splitting_meV": 0, "conduction_spin_splitting_coefficient_α_eV_Å": 0}, "ground_state": {"method": "r²SCAN", "program": "dft", "energy_above_hull_meV_per_atom": 0, "magnetic_order": "none"}, "notes_on_the_results": {"notes": ["Without the coupling, neither edge is a threefold level that lies clear of the other bands, so no split-off energy is given."]}, "run_times": {"this_property": ["r²SCAN+SOC single point with band energies (54 atoms, 24 k-points, with a search for the band edges over many further k-points): 47 s on 16 vCPUs (AMD EPYC)."]}}